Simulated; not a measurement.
{"formula": "BaSrPb2Br8", "space_group": "Pmmm", "property": "electric field gradients and quadrupole couplings", "method": {"name": "r²SCAN+rVV10", "program": "dft", "known_error": "In our tests on 74 crystals, 83 quadrupole couplings of various elements lay typically 10% from the measured ones, and within 25% four times in five, though small ones can be far off."}, "notes": ["The gradients are for atoms at rest. Vzz is the tensor's principal value of largest size. A coupling is the size of eQVzz/h, for the isotope's tabulated quadrupole moment Q (Stone, IAEA, INDC(NDS)-0833, 2021). A site's number counts its element's sites in the structure's order.", "Spin–orbit coupling is left out, which can move the gradients at and beside Pb. In our tests it moved some heavy elements' by next to nothing, and Bi's in Bi₂Se₃ by over half.", "We haven't compared a gradient at Pb with measurement, so the known error doesn't cover it.", "The remaining notes are on the crystal's structure and ground state.", "Without spin–orbit coupling, the gap in r²SCAN+rVV10 of a halide of Tl or Pb is typically about 10% too narrow.", "With spin–orbit coupling a gap in r²SCAN+rVV10 is usually too narrow, so it needn't be nearer the real one than the gap without."], "caution": "Some of these results are doubtful; see the notes after them.", "values": {"sites": {"Ba": {"Vzz_1e21_V_per_m2": 1.1, "asymmetry": 0.86, "isotope": "137Ba", "quadrupole_coupling_size_MHz": 6.3, "highest_NQR_line_MHz": 3.52}, "Sr": {"Vzz_1e21_V_per_m2": 0.89, "asymmetry": 0.39, "isotope": "87Sr", "quadrupole_coupling_size_MHz": 6.54, "highest_NQR_line_MHz": 1.08}, "Pb": {"Vzz_1e21_V_per_m2": -0.71, "asymmetry": 0.19}, "Br1": {"Vzz_1e21_V_per_m2": 7.32, "asymmetry": 0.6, "Vzz_axis": "along c", "isotope": "79Br", "quadrupole_coupling_size_MHz": 54.7, "highest_NQR_line_MHz": 29.0}, "Br2": {"Vzz_1e21_V_per_m2": -5.82, "asymmetry": 0.59, "Vzz_axis": "along a", "isotope": "79Br", "quadrupole_coupling_size_MHz": 43.4, "highest_NQR_line_MHz": 22.9}, "Br3": {"Vzz_1e21_V_per_m2": -6.0, "asymmetry": 0.94, "Vzz_axis": "at 50° to its shortest bond (to Sr)", "isotope": "79Br", "quadrupole_coupling_size_MHz": 44.8, "highest_NQR_line_MHz": 25.5}}}, "structure": {"cell": {"a": 5.253, "b": 7.417, "c": 10.442}, "sites": [["Ba", "1a", 0, 0, 0], ["Sr", "1c", 0, 0, 0.5], ["Pb", "2t", 0.5, 0.5, 0.2548], ["Br", "2o", 0.5, 0.2612, 0], ["Br", "2p", 0.5, 0.2488, 0.5], ["Br", "4u", 0, 0.256, 0.2575]], "relaxed_in": "r²SCAN+rVV10", "starting_structure": "a calculated one from the Alexandria database"}, "ground_state": {"method": "r²SCAN+rVV10", "program": "dft", "energy_above_hull_meV_per_atom": 41, "magnetic_order": "none"}, "notes_on_the_results": {"notes": ["By Löwdin's projections, Br1's p orbital along the axis of Vzz holds 1.77 electrons, and the two across it 1.83 each on average; Br2's p orbital along the axis of Vzz holds 1.85 electrons, and the two across it 1.79 each on average; Br3's p orbital along the axis of Vzz holds 1.85 electrons, and the two across it 1.79 each on average. These counts move charge from anions to cations, so they compare only between sites with like neighbours, and to about 0.03 electron. In our tests an imbalance of under 0.2 electron followed the gradient poorly.", "Where the asymmetry is near 1, Vzz's sign and axis say little.", "The remaining notes are on the crystal's structure and ground state.", "The crystal's relaxation moved far from the starting structure.", "The crystal's relaxation began in space group P2/m with 12 atoms in the primitive cell, and ended within 0.03 Å of the higher symmetry of space group Pmmm."]}, "run_times": {"this_property": ["r²SCAN+rVV10 single point with electric field gradients (12 atoms, 96 k-points): 14 s on 16 vCPUs (Intel Xeon).", "r²SCAN+rVV10 single point (12 atoms, 96 k-points): 12 s on 16 vCPUs (Intel Xeon).", "Together these used 6.9 vCPU-minutes."]}}